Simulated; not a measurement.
{"formula": "HfO2", "space_group": "P2_1/c", "property": "Raman spectrum", "method": {"name": "harmonic modes at Γ, from force constants, Born charges and Raman tensors by perturbation theory in r²SCAN, with Placzek's formula for a powder's areas at 532 nm and 300 K, off resonance", "program": "The DFT code, with our own scripts for the modes, their symmetries and their areas", "known_error": "In our tests on 40 insulators, half of 110 measured Raman lines were met within 1.4%, and nine in ten within 7%; the line of largest area was the one that is measured strongest in 8 of 10 crystals (whose spectra we took from memory), and no efficiency was set against a measured one."}, "notes": ["Strongest means of largest area. Widths aren't calculated, and a narrow line may stand taller.", "The values leave out spin–orbit coupling.", "The remaining notes are on the crystal's structure and ground state.", "The gap in r²SCAN is typically 20 to 30% too narrow, by our tests."], "structure": {"cell": {"a": 5.114, "b": 5.181, "c": 5.296, "beta": 99.49}, "sites": [["Hf", "4e", 0.2238, 0.0419, 0.2919], ["O", "4e", 0.0521, 0.7424, 0.5214], ["O", "4e", 0.4302, 0.1665, 0.6558]], "relaxed_in": "r²SCAN", "starting_structure": "a measured one from the Crystallography Open Database"}, "values": {"lines_allowed_by_symmetry": 18, "strongest_line_cm-1": 494, "strongest_line_percent_of_area": 19, "strongest_line_efficiency_1e-9_per_cm_per_sr": 91, "total_efficiency_1e-9_per_cm_per_sr": 480, "lines": [{"frequency_cm-1": 113, "symmetry": "Ag", "area_percent_of_strongest": 41, "kinetic_energy_and_motion": "O 77%, Hf 23%"}, {"frequency_cm-1": 131, "symmetry": "Ag", "area_percent_of_strongest": 28, "kinetic_energy_and_motion": "Hf 98%"}, {"frequency_cm-1": 146, "symmetry": "Ag", "area_percent_of_strongest": 41, "kinetic_energy_and_motion": "Hf 77%, O 23%"}, {"frequency_cm-1": 378, "symmetry": "Ag", "area_percent_of_strongest": 33, "kinetic_energy_and_motion": "O 99%; stretches Hf–O"}, {"frequency_cm-1": 395, "symmetry": "Bg", "area_percent_of_strongest": 41, "kinetic_energy_and_motion": "O 100%"}, {"frequency_cm-1": 494, "symmetry": "Ag", "area_percent_of_strongest": 100, "kinetic_energy_and_motion": "O 100%; stretches Hf–O"}, {"frequency_cm-1": 630, "symmetry": "Bg", "area_percent_of_strongest": 44, "kinetic_energy_and_motion": "O 100%; stretches Hf–O"}, {"frequency_cm-1": 662, "symmetry": "Ag", "area_percent_of_strongest": 56, "kinetic_energy_and_motion": "O 99%; stretches Hf–O"}, {"frequency_cm-1": 770, "symmetry": "Bg", "area_percent_of_strongest": 5, "kinetic_energy_and_motion": "O 99%; stretches Hf–O"}], "other_lines_cm-1": [130, 165, 242, 255, 319, 337, 514, 548, 569], "optical_modes_by_where_symmetry_allows_them": {"Raman": "9Ag + 9Bg", "infrared": "8Au + 7Bu"}, "mean_electronic_permittivity": 4.54}, "measured": ["The measured highest Raman-active phonon that isn't an LO mode is 773 cm⁻¹, by Raman scattering, on a single crystal (quoted by Zhao and Vanderbilt, arXiv:cond-mat/0202454, 2002).", "A measured frequency includes anharmonicity, which a harmonic one leaves out, and a mode that the measurement doesn't see can lie higher.", "Measured on HfO2 (phase not stated): electronic permittivity 4 (from refractive index squared)."], "ground_state": {"method": "r²SCAN", "program": "dft", "energy_above_hull_meV_per_atom": 0, "magnetic_order": "none"}, "notes_on_the_results": {"notes": ["Of the 18 lines, 9 are described in full. What is described has about 75% of the area, and takes in the 8 strongest.", "This crystal's measured lines, matched by symmetry and order, are as quoted by Zhao and Vanderbilt (arXiv:cond-mat/0202454).", "A separate calculation of its harmonic spectrum, by frozen waves, found no imaginary mode at its own wavevectors."]}, "run_times": {"this_property": ["r²SCAN DFPT Γ-point phonons, permittivity and Born charges with their ground state (12 atoms, 72 k-points, 288-point k-mesh for the field's response in a reduced basis): 3.8 min on 16 vCPUs (AMD EPYC).", "r²SCAN DFPT Raman tensors and χ⁽²⁾ with their ground state (12 atoms, 3×3×3 k-mesh, 6×6×6 k-mesh for the field's response in a reduced basis): 18 min on 16 vCPUs (Intel Xeon).", "Together these used 5.9 vCPU-hours."]}}